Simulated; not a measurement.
{"formula": "Ca3FeN3", "space_group": "Cmcm", "property": "orbital make-up of the electronic states", "method": {"name": "r²SCAN, with Löwdin's projections of the states", "program": "our DFT code", "known_error": "In our tests on 61 crystals, our DFT code and VASP agreed within 0.05 eV on a centre and 1 point on a share nine times in ten, but another choice of orbitals often changes a share by 10 to 60% of itself, and typically moves a centre by 0.1 eV, or by 0.3 for an early metal's d and 0.7 for a metal's p."}, "notes": ["Our DFT code projects the states on free atoms' orbitals, made orthogonal by Löwdin's method, and our own script averages over energy, so counts and shares are approximate.", "A shell's centre is the mean energy of the middle 80% of its filled states, over all its element's atoms, and its marks are the means around their 10% and 90% points. Its count includes its share of the bonds, so a formally empty shell has one too.", "What a shell has below the lowest energy that is counted, as in the 2s bands of N, O and F, is left out, so its count can be short.", "Energies are from the valence-band top, and states are counted down to −12 eV. A shell may have gaps between its marks, so its centre is a mean and needn't be a level. Weight in a distant band can pull a mark far out, and the centre too.", "The shares of the highest filled and the lowest empty state are means over any states that are degenerate with them. Those within 0.3 eV can differ, since a flatter band nearby can outweigh that state.", "The rest of the states lies in shells that aren't named, such as most elements' outer s, or in no orbital, as between the atoms. Most metals' empty p shells aren't projected on, so their neighbours' counts and shares take in part of that weight.", "The empty d shell of Ca is projected on for the shares, and not for the counts.", "The d shell of Ca is wide enough to take in part of the neighbours' states, so its weight in the filled states can be too high.", "The remaining notes are on the crystal's structure and ground state.", "r²SCAN can choose the wrong magnetic order, or give one to a crystal that really has none."], "caution": "The crystal's structure or ground state is in some doubt; see the notes after the results.", "structure": {"cell": {"a": 8.561, "b": 9.966, "c": 4.991}, "sites": [["Ca", "4c", 0, 0.1079, 0.25], ["Ca", "8g", 0.2206, 0.3795, 0.25], ["Fe", "4c", 0, 0.6938, 0.25], ["N", "4c", 0, 0.8744, 0.25], ["N", "8g", 0.1984, 0.6317, 0.25]], "relaxed_in": "r²SCAN", "starting_structure": "a calculated one from the Open Quantum Materials Database"}, "values": {"filled_shells": {"Fe 3d": {"electrons_per_atom": 6.2, "centre_eV": -3.33, "lower_mark_eV": -5.0, "upper_mark_eV": -1.0}, "N 2p": {"electrons_per_atom": 4.6, "centre_eV": -2.87, "lower_mark_eV": -4.5, "upper_mark_eV": -1.2}}, "shares_within_0.3_eV_of_the_valence_band_top_percent": {"N 2p": 52, "Fe 3d": 29, "Ca 3d": 14, "the rest": 6}, "shares_within_0.3_eV_of_the_conduction_band_bottom_percent": {"N 2p": 32, "Fe 3d": 32, "Ca 3d": 26, "the rest": 10}, "shares_of_the_highest_filled_state_percent": {"N 2p": 59, "Fe 3d": 25, "Ca 3d": 12, "the rest": 5}, "shares_of_the_lowest_empty_state_percent": {"Ca 3d": 33, "Fe 3d": 28, "N 2p": 27, "the rest": 12}}, "ground_state": {"method": "r²SCAN", "program": "our DFT code", "energy_above_hull_meV_per_atom": 0, "magnetic_order": "antiferromagnetic"}, "notes_on_the_results": {"notes": ["The remaining notes are on the crystal's structure and ground state.", "Without a U, the gap in r²SCAN of a compound with moments on an open d shell can be several times too narrow."]}, "run_times": {"this_property": ["Our DFT code, r²SCAN single point with density of states, 2 runs (28 atoms, 72 k-points, 462-point k-mesh for the density of states, spin-polarised): 2.5 to 2.9 min each on 16 vCPUs (AMD EPYC).", "Of these, the runs added for the analysis of the shells (methods run: r²SCAN) used 39 vCPU-minutes.", "Of these, the runs added for the analysis of the band edges (methods run: r²SCAN) used 46 vCPU-minutes.", "A calculation may also rest on runs that weren't added for it."]}}